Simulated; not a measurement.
{"formula": "ZnGeAsP", "space_group": "I2_12_12_1", "property": "lattice thermal conductivity", "of": {"temperature_K": 300}, "method": {"name": "the phonons' Boltzmann equation with three-phonon, four-phonon and isotope scattering, and wave-like tunnelling between branches, on forces from r²SCAN", "program": "The DFT code, phono3py 4.13 and FourPhonon 1.3, with our own scripts for the force constants", "known_error": "In our test of r²SCAN near 300 K on 44 crystals that are bonded in three dimensions, it lay typically 13% above single crystals' measured values and 50% above polycrystals', and one in ten was off by a factor of 2."}, "notes": ["As and P are ordered here on sites with like surroundings, over which a real sample may mix them at random. The conductivity is the ordered model's. Scattering by disorder is left out, so the disordered alloy's may be several times lower, above all where it mixes unlike masses.", "The conductivity is a mean over directions, for the perfect lattice as it is at 0 K, whether or not that survives to this temperature.", "The force constants were fitted to the forces in 178 randomly displaced supercells, with Born charges found by perturbation theory with r²SCAN.", "The strongest bonds set the cubic forces' share, which says little of a loosely held atom.", "The carriers' medians are weighted by the heat that each mode carries, and that of the free path needn't be the product of the other two. These medians follow whichever modes still carry the heat, so more scattering can raise them.", "Branches are counted from the lowest at each wavevector.", "The phonons' mesh has 1,210 wavevectors, and a listed mode's share of the heat is that of all its equivalent wavevectors together. The modes nearest Γ also stand for the longer waves that the mesh misses, so their shares, and those of the lowest frequencies, depend on the mesh.", "The grains' walls are taken to scatter every phonon. The values by axis within one grain have the bulk crystal's tunnelling.", "Wavevectors q are in the reciprocal axes of the conventional cell.", "The remaining notes are on the crystal's structure and ground state.", "The gap in r²SCAN is typically 20 to 30% too narrow, by our tests."], "values": {"conductivity_W_per_m_K": 23, "conductivity_by_axis_W_per_m_K": {"a": 22, "b": 24, "c": 22}, "isotopically_pure_conductivity_W_per_m_K": 24, "conductivity_in_100_nm_grains_W_per_m_K": 7.5, "conductivity_by_axis_within_one_100_nm_grain_W_per_m_K": {"a": 7.6, "b": 8.1, "c": 6.8}, "frequency_below_which_heat_is_carried_in_100_nm_grains_cm-1": {"50%": 70, "90%": 151}, "percent_of_heat_by_the_lowest_three_branches_in_100_nm_grains": 65, "lattice_thermal_diffusivity_mm2_per_s": 13, "isochoric_heat_capacity_MJ_per_m3_K": 1.77, "heat_carriers": {"median_free_path_nm": 290, "median_speed_km_per_s": 2.8, "median_lifetime_ps": 82, "percent_of_heat_capacity_that_carries_half_the_heat": 0.58}, "frequency_below_which_heat_is_carried_cm-1": {"50%": 45, "90%": 101}, "percent_of_heat_by_frequency_cm-1": {"0 to 20": 8, "20 to 40": 31, "40 to 60": 27, "60 to 80": 19, "80 to 100": 4, "100 to 120": 4, "120 to 140": 2, "over 140": 4}, "percent_of_heat_by_branch": {"1": 35, "2": 24, "3": 27, "4": 1, "5": 2, "6": 2, "7 to 24": 9}, "modes_that_carry_the_most_heat": [{"branch": 3, "at": "q = (1/11, 0, 0)", "equivalent_wavevectors": 2, "frequency_cm-1": 27, "speed_km_per_s": 4.9, "lifetime_ps": 490, "percent_of_heat": 3.8}, {"branch": 3, "at": "q = (0, 0, 1/5)", "equivalent_wavevectors": 2, "frequency_cm-1": 30, "speed_km_per_s": 5.0, "lifetime_ps": 400, "percent_of_heat": 3.6}, {"branch": 3, "at": "q = (0, 1/11, 0)", "equivalent_wavevectors": 2, "frequency_cm-1": 28, "speed_km_per_s": 5.0, "lifetime_ps": 430, "percent_of_heat": 3.4}, {"branch": 1, "at": "q = (1/11, 1/11, 0)", "equivalent_wavevectors": 4, "frequency_cm-1": 20, "speed_km_per_s": 2.5, "lifetime_ps": 840, "percent_of_heat": 3.0}, {"branch": 1, "at": "q = (1/11, 0, 1/5)", "equivalent_wavevectors": 4, "frequency_cm-1": 21, "speed_km_per_s": 2.5, "lifetime_ps": 740, "percent_of_heat": 2.8}, {"branch": 1, "at": "q = (0, 1/11, 1/5)", "equivalent_wavevectors": 4, "frequency_cm-1": 21, "speed_km_per_s": 2.5, "lifetime_ps": 680, "percent_of_heat": 2.5}, {"branch": 3, "at": "q = (1/11, 1/11, 1/5)", "equivalent_wavevectors": 8, "frequency_cm-1": 56, "speed_km_per_s": 5.5, "lifetime_ps": 71, "percent_of_heat": 2.2}, {"branch": 1, "at": "q = (1/11, 1/11, 1/5)", "equivalent_wavevectors": 8, "frequency_cm-1": 27, "speed_km_per_s": 2.6, "lifetime_ps": 290, "percent_of_heat": 2.0}], "heat_capacity_weighted_anharmonic_linewidth_percent_of_frequency": 0.74, "cubic_forces_at_classical_thermal_displacements_percent_of_harmonic": 16, "four_phonon_percent_of_heat_carrying_phonons_scattering": 8, "tunnelling_percent_of_conductivity": 0}, "structure": {"cell": {"a": 5.534, "b": 5.574, "c": 10.975}, "sites": [["Zn", "4c", 0, 0.25, 0.1166], ["Ge", "4c", 0, 0.25, 0.6223], ["As", "4a", 0.7533, 0, 0.25], ["P", "4b", 0.25, 0.992, 0]], "relaxed_in": "r²SCAN", "starting_structure": "a calculated one from the Materials Project"}, "ground_state": {"method": "r²SCAN", "program": "dft", "energy_above_hull_meV_per_atom": 7, "magnetic_order": "none"}, "notes_on_the_results": {"notes": ["The conductivity would be 8% higher without four-phonon scattering, and 1% lower in the relaxation-time approximation.", "Our own correction for the longest sound waves, which phono3py's mesh samples poorly, gives 15% of the conductivity.", "By the fitted force constants, the lowest optical mode at Γ is 86 cm⁻¹, with 53% of its kinetic energy on Zn, 19% on As, 17% on Ge and 11% on P; and the lowest mode of the waves that double the cell, at q = (1/2, 1/2, 0), is 64 cm⁻¹, with 48% of its kinetic energy on As, 31% on Zn and 20% on Ge.", "A separate calculation of its harmonic spectrum, by frozen waves, found no imaginary mode at its own wavevectors."]}, "run_times": {"this_property": ["Drawing of randomly displaced supercells: 1 s on 4 vCPUs (AMD EPYC).", "r²SCAN single point, 72 runs: from 8 s (40 atoms, 9 k-points) to 21 s (40 atoms, 24 k-points) on 16 vCPUs, summing to 15 min.", "r²SCAN single point, 110 runs: from 12 s (32 atoms, 9 k-points) to 31 s (40 atoms, 2×2×2 k-mesh) on 4 vCPUs (AMD EPYC), summing to 42 min.", "r²SCAN DFPT permittivity and Born charges with their ground state (8 atoms, 128 k-points, 432-point k-mesh for the density and further k-points of its own for the field's response): 68 s on 16 vCPUs (AMD EPYC).", "phono3py and FourPhonon, phonon Boltzmann transport with three-phonon scattering and randomly sampled four-phonon processes, after a fit of force constants to given forces (8 atoms, 1,210 three-phonon q-points): 3.6 min on 16 vCPUs (AMD EPYC).", "Together these used 8.0 vCPU-hours."]}}